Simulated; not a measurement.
{"reaction": "Fe(CO)4(PMe3) → Fe(CO)3(PMe3) + CO", "what": "Loss of CO from tetracarbonyl(trimethylphosphine)iron as a neutral molecule, in the gas", "ligands": {"CO": "carbonyl", "PMe3": "trimethylphosphine"}, "about": "Each species is calculated as one uncharged molecule in vacuum, in its lowest form found, whatever its form in a real solid, liquid or vapour. Molecules are chosen to fill series, and some have never been made.", "series": ["Loss of CO from Fe(CO)4Z (Z neutral) as a neutral molecule, in the gas"], "method": {"program": "The DFT code, in Gaussian basis sets, with all electrons and scalar relativity (X2C).", "structures": "Shapes, conformers and spins were searched with the learned potential OrbMol-v2. The lowest few of each spin were then relaxed in PBE0-D3(BJ), which also gave the harmonic vibrations. That used x2c-TZVPPall on C and H, and the energies' basis on other atoms.", "energies": "Single points on those structures, each with a search for lower electronic states, in x2c-TZVPPall (quadruple zeta from K on) with added diffuse functions, and with no counterpoise correction. Open shells are unrestricted, and so is a singlet where that lowers it. Each species has the spin that is lowest in ωB97M-V, which is the main method. ωB97M(2) is a double hybrid. Its second-order term can fail badly for a partly filled d shell, above all in the first row.", "CCSD(T)": "On restricted Hartree–Fock orbitals, in x2c-TZVPPall, plus MP2's change on going to x2c-QZVPPall with added diffuse functions. Hf to Hg instead have cc-pwCVTZ-PP and cc-pwCVQZ-PP, with core potentials. The valence is correlated, with any shells just under it, and the rest is frozen. It isn't extrapolated to a complete basis.", "thermal_terms": "An ideal gas at 1 bar, of rigid rotors with PBE0-D3(BJ)'s unscaled harmonic vibrations. The entropy of modes under about 100 cm⁻¹ is damped by Grimme's formula. Only one conformer counts, so entropies and free energies of floppy molecules are rough. All the methods share these terms, and the spin–orbit shift.", "charges_and_bond_orders": "Intrinsic charges and spin populations come from the DFT code's own form of intrinsic atomic orbitals, and bond orders are Wiberg–Mayer indices in similar orbitals.", "spin_orbit_coupling": "Only degenerate radicals' first-order lowering is counted, from their PBE0 orbitals, or for a free atom from the DFT code's built-in PBE atom."}, "check_against_measurements": "On 25 measured binding enthalpies of neutral ligands (mostly CO on transition metals, and amines and ethers on group 13), ωB97M-V is off by a mean of 13 kJ/mol (12%), and misses the marks that were set beforehand. Its changes between like molecules are 52% off, and 23 of the 27 clear ones have the right sign. The other methods' mean errors are PBE0-D3(BJ) 14% (a miss), r²SCAN-D4 17% (a miss), ωB97M(2) 27% (a miss), CCSD(T) 9.9% on 18. CCSD(T)'s leaves out 2 cases with a free Cu atom or opposed spins, withheld by a rule made after this check showed that such values can be far off.", "check_of_the_search": "Of 139 random reactions that were searched again, with 2.5 times the effort and other random starts, 0 of 263 species and 2 of 32 saddles came out over 4 kJ/mol lower. The largest fall in a barrier was 41 kJ/mol (13%). The reaction enthalpies moved by a mean of 0.1 kJ/mol (0.04%). That leaves out 1 whose repeat hadn't ended.", "doubts": ["Some of these results are doubtful; see the notes after them."], "products_less_reactants": {"enthalpy_at_298_K_kJ_per_mol": {"ωB97M-V": 154.1, "PBE0-D3(BJ)": 178.4, "r²SCAN-D4": 210.4, "ωB97M(2)": 295.2, "CCSD(T)": 196.5}, "agreement": "The 5 values agree on its sign. They span 141 kJ/mol, or 92% of ωB97M-V's.", "its_parts_kJ_per_mol": {"ωB97M-V electronic energy": 164.8, "spin–orbit shift": 0.0, "PBE0-D3(BJ) zero-point energy": -16.5, "heating to 298 K": 5.8}, "PBE0-D3(BJ)_entropy_at_298_K_J_per_mol_K": 200, "ωB97M-V_Gibbs_energy_at_1_bar_kJ_per_mol": {"298 K": 95, "500 K": 54, "700 K": 14}, "D3(BJ)_dispersion's_part_of_PBE0's_value_kJ_per_mol": 17.5}, "the_broken_bond_in_PBE0-D3(BJ)": {"ligand": "CO", "distances_Å": {"Fe–C": 1.771}, "bond_order": 0.82, "relaxed_force_constant_N_per_m": 324, "ligand's_intrinsic_charge_e": -0.11, "ligand's_Bader_charge_e": -0.16, "electronic_energy_to_part_the_unrelaxed_fragments_kJ_per_mol": 266, "their_relaxation_afterwards_kJ_per_mol": {"the rest": -76, "the ligand": -2}}, "ceilings_on_the_rate": {"method": "A rough ceiling, as no path was searched: the equilibrium constant, times the rate at which the two products would rejoin if every collision of hard spheres 5 Å across did so, and at most kT/h. A barrier to rejoining, a change of spin or the need to line up makes the real rate lower, perhaps by powers of ten. It's the forward rate alone, in the high-pressure limit, so a small molecule at a reactor's pressure can be far slower, and a surface far faster. The rates aren't checked against measurements, and an error of 10 kJ/mol changes one 8-fold at 300 °C. The methods share their entropies, whose error can be tenfold too, and isn't in the spread.", "200 °C": {"log10_of_the_rate_per_s": {"ωB97M-V": 3.3, "PBE0-D3(BJ)": 0.6, "r²SCAN-D4": -2.9, "ωB97M(2)": -12.3, "CCSD(T)": -1.4}, "spread_across_methods_in_powers_of_ten": 15.6, "in_ωB97M-V": {"set_by": "the products' parting", "ΔH_kJ_per_mol": 154, "log10_of_the_prefactor_of_exp(−ΔH/RT)_per_s": 20.3}}, "300 °C": {"log10_of_the_rate_per_s": {"ωB97M-V": 6.2, "PBE0-D3(BJ)": 4.0, "r²SCAN-D4": 1.1, "ωB97M(2)": -6.6, "CCSD(T)": 2.4}, "spread_across_methods_in_powers_of_ten": 12.9, "in_ωB97M-V": {"set_by": "the products' parting", "ΔH_kJ_per_mol": 154, "log10_of_the_prefactor_of_exp(−ΔH/RT)_per_s": 20.3}}, "400 °C": {"log10_of_the_rate_per_s": {"ωB97M-V": 8.3, "PBE0-D3(BJ)": 6.4, "r²SCAN-D4": 3.9, "ωB97M(2)": -2.7, "CCSD(T)": 5.0}, "spread_across_methods_in_powers_of_ten": 11.0, "in_ωB97M-V": {"set_by": "the products' parting", "ΔH_kJ_per_mol": 153, "log10_of_the_prefactor_of_exp(−ΔH/RT)_per_s": 20.2}}}, "species": [{"species": "Fe(CO)4(PMe3)", "name": "tetracarbonyl(trimethylphosphine)iron", "formula": "C7H9FeO4P", "spin": "singlet", "spins_tried": ["singlet", "triplet"], "starts_relaxed": {"by the learned potential": 30, "by DFT, until clearly higher": 3}, "in_PBE0-D3(BJ)": {"bonds_to_the_centre": [{"ligand": "CO", "count": 4, "distances_Å": {"Fe–C": 1.765}, "bond_order": 0.82, "relaxed_force_constant_N_per_m": 321, "ligand's_intrinsic_charge_e": -0.25}, {"ligand": "PMe3", "count": 1, "distances_Å": {"Fe–P": 2.209}, "bond_order": 0.49, "relaxed_force_constant_N_per_m": 184, "ligand's_intrinsic_charge_e": 0.4}], "angles_degrees": {"C–Fe–C": [92, 120], "C–Fe–P": [88, 180]}, "centre's_charge_e": {"intrinsic": 0.45, "Bader": 0.61}, "dipole_moment_D": 5.44, "highest_filled_level_eV": -6.43, "orbital_gap_eV": 5.93, "zero_point_energy_kJ_per_mol": 394.7, "entropy_at_298_K_J_per_mol_K": 521, "strongest_harmonic_infrared_bands_[cm⁻¹,km/mol]": [[673, 373], [973, 148], [2044, 2582], [2085, 381], [2150, 547]], "atoms_Å": "Fe 0.000 0.000 0.000; C -1.059 1.053 -0.940; O -1.747 1.754 -1.532; C 1.752 0.156 -0.148; O 2.890 0.275 -0.227; C -0.063 -1.279 -1.223; O -0.105 -2.103 -2.009; C -0.684 -1.055 1.238; O -1.128 -1.722 2.058; C 1.090 1.214 2.986; P 0.076 1.593 1.529; C 0.746 3.179 0.954; C -1.530 2.050 2.242; H 1.081 2.042 3.696; H 2.115 1.018 2.670; H 0.703 0.317 3.469; H 1.762 3.030 0.590; H 0.138 3.549 0.128; H 0.752 3.916 1.759; H -1.417 2.839 2.987; H -2.192 2.393 1.447; H -1.979 1.172 2.707"}}, {"species": "Fe(CO)3(PMe3)", "name": "tricarbonyl(trimethylphosphine)iron", "formula": "C6H9FeO3P", "spin": "triplet", "⟨S²⟩_in_ωB97M-V": 2.04, "spins_tried": ["singlet", "triplet"], "electronic_energies_of_other_low_spins_over_this_one_kJ_per_mol": {"singlet": {"ωB97M-V": 41.0, "PBE0-D3(BJ)": 37.2, "r²SCAN-D4": 20.8, "ωB97M(2)": -60.9}}, "starts_relaxed": {"by the learned potential": 50, "by DFT, until clearly higher": 7}, "in_PBE0-D3(BJ)": {"bonds_to_the_centre": [{"ligand": "CO", "count": 2, "distances_Å": {"Fe–C": 1.801}, "bond_order": 0.85, "relaxed_force_constant_N_per_m": 249, "ligand's_intrinsic_charge_e": -0.27}, {"ligand": "CO", "count": 1, "distances_Å": {"Fe–C": 1.815}, "bond_order": 0.84, "relaxed_force_constant_N_per_m": 247, "ligand's_intrinsic_charge_e": -0.21}, {"ligand": "PMe3", "count": 1, "distances_Å": {"Fe–P": 2.273}, "bond_order": 0.42, "relaxed_force_constant_N_per_m": 121, "ligand's_intrinsic_charge_e": 0.21}], "angles_degrees": {"C–Fe–C": [98, 100], "C–Fe–P": [102, 146]}, "centre's_charge_e": {"intrinsic": 0.53, "Bader": 0.65}, "centre's_intrinsic_spin_population": 1.78, "dipole_moment_D": 6.16, "highest_filled_level_eV": -5.96, "orbital_gap_eV": 4.0, "zero_point_energy_kJ_per_mol": 364.8, "entropy_at_298_K_J_per_mol_K": 523, "strongest_harmonic_infrared_bands_[cm⁻¹,km/mol]": [[491, 56], [970, 174], [2038, 1151], [2052, 1269], [2122, 595]], "atoms_Å": "Fe 0.000 0.000 0.000; C 0.270 -0.087 -1.779; O 0.432 -0.166 -2.910; C 0.511 1.714 0.310; O 0.883 2.781 0.475; C 1.489 -0.868 0.526; O 2.424 -1.442 0.855; C -1.231 -3.180 -0.416; P -1.616 -1.564 0.327; C -1.993 -2.001 2.056; C -3.264 -1.194 -0.360; H -0.300 -3.556 0.008; H -1.087 -3.056 -1.490; H -2.030 -3.901 -0.237; H -2.752 -2.784 2.111; H -1.082 -2.347 2.545; H -2.348 -1.117 2.586; H -3.655 -0.287 0.101; H -3.174 -1.018 -1.433; H -3.961 -2.016 -0.186"}}, {"species": "CO", "name": "carbon monoxide", "formula": "CO", "smiles": "[C-]#[O+]", "spin": "singlet"}], "notes_on_the_results": {"doubts": ["ωB97M-V's reaction energy is 42 kJ/mol below CCSD(T)'s 207 (both electronic), so the main value is unsure.", "The reaction energy by ωB97M(2) lies 85 kJ/mol outside the range of ωB97M-V, PBE0-D3(BJ) and r²SCAN-D4. Either side may be wrong, as where one determinant describes a species badly.", "The methods disagree on the spin of Fe(CO)3(PMe3): the singlet is lower in ωB97M(2). Every value is for the triplet.", "The DFT code warned of Fe(CO)4(PMe3) in CCSD(T) (failed full ci check), so that method's value is less sure."]}, "run_times": ["search over shapes, conformers and spins, with the learned potential OrbMol-v2, 3 runs (2 to 22 atoms): 11 to 265 s each on 4 vCPUs (AMD EPYC, Intel Xeon).", "PBE0-D3(BJ) relaxations and vibrations, in the DFT code (22 atoms): 667 s on 16 vCPUs (AMD EPYC).", "single points in four functionals, with PBE0's charges and bond orders, in the DFT code (22 atoms): 184 s on 16 vCPUs (AMD EPYC).", "PBE0-D3(BJ) relaxations and vibrations, in the DFT code (20 atoms): 5,752 s on 8 vCPUs (AMD EPYC).", "single points in four functionals, with PBE0's charges and bond orders, in the DFT code, 2 runs (20 atoms): 489 to 1,163 s each on 8 vCPUs (AMD EPYC).", "PBE0-D3(BJ) relaxations and vibrations, in the DFT code (2 atoms): 6 s on 4 vCPUs (AMD EPYC).", "single points in four functionals, with PBE0's charges and bond orders, in the DFT code (2 atoms): 9 s on 4 vCPUs (AMD EPYC).", "CCSD(T) in a triple-zeta basis, and MP2 in a quadruple-zeta one, in the DFT code, 2 runs (20 to 22 atoms): 53 to 180 s each on one H200.", "CCSD(T) in a triple-zeta basis, and MP2 in a quadruple-zeta one, in the DFT code (2 atoms): 3 s on 4 vCPUs (AMD EPYC).", "PBE0-D3(BJ) single points of the two unrelaxed fragments, in the DFT code (20 atoms): 61 s on 8 vCPUs (AMD EPYC)."]}